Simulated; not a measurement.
{"formula": "LiTiO(PO4)", "space_group": "Pnma", "property": "electronic permittivity and Born charges", "method": {"name": "HSE06 perturbation theory, with the ions held, on the structure from r²SCAN", "program": "dft", "known_error": "In our tests of HSE06 on 19 crystals without moments, the electronic permittivity was typically 2% from the measured one, and at worst 35% too low."}, "notes": ["Those differ slightly, which adds to the error of any difference between the runs, and can by itself fail a check.", "The indices and the reflectance, at normal incidence, hold well below the gap and above the vibrations, and the polarisability is by Clausius and Mossotti's relation. A single permittivity is a mean over directions, and the single index and the reflectance follow from the mean electronic permittivity. The principal indices are listed lowest first, and the birefringence is their spread.", "Tensors have x along a and y in the plane of a and b, and a Born tensor is that of the atom at its site's listed position, with a row for each direction of the field. An element's sites are numbered in the structure's order.", "The structure's stability wasn't tested in HSE06.", "The remaining notes are on the crystal's structure and ground state.", "In a wide-gap oxide of Ti, V, Nb, Ta, Mo or W, the gap in r²SCAN is typically 0 to 15% below the measured edge of absorption, by our tests."], "caution": "Some of these results are doubtful; see the notes after them.", "values": {"electronic_permittivity": 3.36, "refractive_index": 1.83, "principal_refractive_indices": [1.767, 1.81, 1.918], "birefringence": 0.151, "reflectance_below_the_gap": 0.086, "electronic_polarisability_Å3_per_formula_unit": 8.96, "electronic_permittivity_tensor": [[3.68, 0, 0], [0, 3.28, 0], [0, 0, 3.12]], "born_charges_e": [{"site": "Li", "mean": 1.21, "tensor": [[1.26, -0.18, -0.15], [0.02, 1.09, 0.09], [0.2, 0.14, 1.28]]}, {"site": "Ti", "mean": 4.89, "tensor": [[5.91, 0, -0.47], [0, 4.69, 0], [-0.47, 0, 4.06]]}, {"site": "P", "mean": 4.29, "tensor": [[4.06, 0, 0.23], [0, 4.69, 0], [-0.02, 0, 4.1]]}, {"site": "O1", "mean": -2.04, "tensor": [[-2.5, 0, 1.54], [0, -1.18, 0], [1.2, 0, -2.44]]}, {"site": "O2", "mean": -1.99, "tensor": [[-2.09, 0, 0.99], [0, -1.29, 0], [0.77, 0, -2.59]]}, {"site": "O3", "mean": -2.18, "tensor": [[-4.31, 0, -0.33], [0, -1.12, 0], [0.15, 0, -1.12]]}, {"site": "O4", "mean": -2.09, "tensor": [[-1.16, 0.17, 0.06], [0.18, -3.44, -0.59], [-0.06, -0.69, -1.65]]}]}, "structure": {"cell": {"a": 7.377, "b": 6.385, "c": 7.244}, "sites": [["Li", "4a", 0, 0, 0], ["Ti", "4c", 0.1654, 0.25, 0.2796], ["P", "4c", 0.374, 0.25, 0.8714], ["O", "4c", 0.0489, 0.25, 0.5141], ["O", "4c", 0.206, 0.25, 0.9984], ["O", "4c", 0.3889, 0.25, 0.3456], ["O", "8d", 0.1282, 0.5563, 0.2464]], "relaxed_in": "r²SCAN", "starting_structure": "a measured one from the Crystallography Open Database"}, "ground_state": {"method": "r²SCAN", "program": "dft", "energy_above_hull_meV_per_atom": 0, "magnetic_order": "none"}, "notes_on_the_results": {"notes": ["The field's k-mesh was a little too coarse. So HSE06's response is corrected by two thirds of the change that r²SCAN shows from that mesh to a converged one, since HSE06's electronic permittivity changed by about that share in our tests. Uncorrected, the mean electronic permittivity is 3.33."]}, "run_times": {"this_property": ["HSE06 single point (32 atoms, 8 k-points): 13 s on 16 vCPUs (AMD EPYC).", "HSE06 DFPT permittivity and Born charges with their ground state (32 atoms, 8 k-points): 9.1 min on 16 vCPUs (AMD EPYC).", "r²SCAN DFPT permittivity and Born charges with their ground state (32 atoms, 8 k-points): 63 s on 16 vCPUs (AMD EPYC).", "r²SCAN DFPT permittivity and Born charges with their ground state (32 atoms, 36 k-points, further k-points of its own for the field's response): 19 s on 16 vCPUs (AMD EPYC).", "Together these used 2.8 vCPU-hours."]}}